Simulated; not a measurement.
{"formula": "LaCu2O4", "space_group": "C2/c", "property": "Raman spectrum", "method": {"name": "harmonic modes at Γ, from force constants by displacements in r²SCAN", "program": "The DFT code, with our own scripts for the modes and their symmetries", "known_error": "In our tests on 11 magnets with a gap, ten of them with a U, half of 62 measured Raman lines were met within 1.2%, and nine in ten within 3.8%."}, "notes": ["Only a few kinds of bond are examined in naming a mode's motion, so it may also stretch others.", "Scattering by magnons is left out.", "The remaining notes are on the crystal's structure and ground state.", "r²SCAN can choose the wrong magnetic order, or give one to a crystal that really has none."], "caution": "The crystal's structure or ground state is in some doubt; see the notes after the results.", "structure": {"cell": {"a": 8.201, "b": 9.746, "c": 5.843, "beta": 133.87}, "sites": [["La", "4e", 0, 0.3754, 0.25], ["Cu", "4a", 0, 0, 0], ["Cu", "4c", 0.25, 0.25, 0], ["O", "8f", 0.1504, 0.1757, 0.1761], ["O", "8f", 0.2261, 0.4221, 0.1117]], "relaxed_in": "r²SCAN", "starting_structure": "a calculated one from the Materials Project"}, "values": {"lines_allowed_by_symmetry": 15, "strongest_line_cm-1": null, "strongest_line_percent_of_area": null, "strongest_line_efficiency_1e-9_per_cm_per_sr": null, "total_efficiency_1e-9_per_cm_per_sr": null, "lines": [{"frequency_cm-1": 146, "symmetry": "Bg", "kinetic_energy_and_motion": "La 98%"}, {"frequency_cm-1": 151, "symmetry": "Bg", "kinetic_energy_and_motion": "La 99%"}, {"frequency_cm-1": 166, "symmetry": "Ag", "kinetic_energy_and_motion": "La 99%"}, {"frequency_cm-1": 249, "symmetry": "Ag", "kinetic_energy_and_motion": "O 100%"}, {"frequency_cm-1": 278, "symmetry": "Bg", "kinetic_energy_and_motion": "O 99%"}, {"frequency_cm-1": 288, "symmetry": "Bg", "kinetic_energy_and_motion": "O 99%"}, {"frequency_cm-1": 295, "symmetry": "Ag", "kinetic_energy_and_motion": "O 100%"}, {"frequency_cm-1": 362, "symmetry": "Bg", "kinetic_energy_and_motion": "O 100%; stretches Cu–O"}, {"frequency_cm-1": 392, "symmetry": "Ag", "kinetic_energy_and_motion": "O 100%; stretches Cu–O"}, {"frequency_cm-1": 440, "symmetry": "Bg", "kinetic_energy_and_motion": "O 100%"}, {"frequency_cm-1": 477, "symmetry": "Ag", "kinetic_energy_and_motion": "O 100%; stretches Cu–O"}, {"frequency_cm-1": 510, "symmetry": "Bg", "kinetic_energy_and_motion": "O 100%; stretches Cu–O"}, {"frequency_cm-1": 511, "symmetry": "Ag", "kinetic_energy_and_motion": "O 100%; stretches Cu–O"}, {"frequency_cm-1": 529, "symmetry": "Bg", "kinetic_energy_and_motion": "O 100%; stretches Cu–O"}, {"frequency_cm-1": 567, "symmetry": "Ag", "kinetic_energy_and_motion": "O 100%; stretches Cu–O"}], "optical_modes_by_where_symmetry_allows_them": {"Raman": "7Ag + 8Bg", "infrared": "12Au + 12Bu"}}, "ground_state": {"method": "r²SCAN", "program": "dft", "energy_above_hull_meV_per_atom": 0, "magnetic_order": "antiferromagnetic", "kind_of_order_is_decided_in_this_method": false}, "notes_on_the_results": {"notes": ["The lines' areas aren't calculated. The DFT code gives a magnet's only in a GGA, and in PBEsol without a U this one has no gap, or almost none.", "A separate calculation of its harmonic spectrum, by frozen waves, found no imaginary mode at its own wavevectors.", "The remaining notes are on the crystal's structure and ground state.", "The magnetic order is undecided, since the lowest states are too close to rank with confidence.", "Without a U, the gap in r²SCAN of a compound with moments on an open d shell can be several times too narrow."]}, "run_times": {"this_property": ["r²SCAN finite-difference Γ-point phonons with their ground state (14 atoms, 252 k-points, spin-polarised): 38 min on 16 vCPUs (AMD EPYC).", "PBEsol single point (14 atoms, 60 k-points, spin-polarised): 16 s on 4 vCPUs (AMD EPYC).", "Together these used 10 vCPU-hours."]}}